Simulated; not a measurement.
{"step": "Al(C2H5)2* → Al(C2H5)* + C2H5*", "face": "Al₃Ta(110)", "about": "Part of a network of reactions for the thermal atomic layer deposition of Al3Ta on itself. The slab was cut from the crystal at rev-vdW-DF2's lattice (a = 3.846, c = 8.550 Å), and is 8.1 Å thick, with its lowest 57% of atoms held and Al outermost. In rev-vdW-DF2 it had the lowest surface energy of 23 endings of 9 low-index faces that aren't polar, each in its smallest cell, at chemical potentials midway between those of the film's equilibria with its two neighbouring solids. In rev-vdW-DF2's tests of this slab with Cl, CO and an adatom, a finer k-mesh than the energies' moved an energy of adsorption by up to 0.01 eV (0.7%), a wider cell (where the site was the same) by 0.01 eV (0.6%), and more held layers by 0.04 eV (2.3%), where the percentages are of those energies' mean size.", "method": "Plane-wave PAW DFT in our DFT code. rev-vdW-DF2 made the structures and vibrations, from starts that learned potentials proposed, and r²SCAN+rVV10, optB88-vdW and RPBE are single points on those structures. optB88-vdW is close kin to rev-vdW-DF2, so their agreement shows little, and RPBE has no dispersion, so it binds large fragments too weakly. A star marks what is adsorbed. Each fragment is alone in its cell on a clean face, where a film that grows is crowded and rough. Energies are electronic, with no zero-point energy unless they say so. The slab is Al66Ta18, with its lowest 48 atoms held, in a cell of 1.40 nm² by 25 Å, with a dipole correction. Its k-mesh is 2×2 shifted for structures and 3×3 for energies, which are extrapolated from a Gaussian smearing of 0.2 eV. Each energy had a search for lower electronic states. rev-vdW-DF2's also tested for a magnet, and the other methods have spin only where it found one. Wavenumbers are with the slab held still, so by the reduced mass the stretch of a bond to one of its atoms is too low, by up to about half where that atom is much the lighter. Reactants and products are each at their lowest found, and apart, from runs that aren't among those timed here. Atoms count as bonded within 1.22 times the sum of their covalent radii plus 0.1 Å, and hollows of different stacking aren't told apart.", "search": "The learned potential PET-MAD began 18 scans and 40 guesses with the bonds half made, and refined the lowest, which it also tried at 24 other places. Another learned potential climbed from 32 copies of the lowest tops. DFT tried 3 of the lowest paths, and a lower one may exist. Moves between sites and conformers are taken to be faster than the step. One calculator jumped between all these structures, which is the likely cause of any warning on its trajectory's energy.", "known_errors": ["Against 15 barriers of small molecules on Ru, Rh, Ir and NiAl, derived from measurements (three are those of functionals that match molecular beams, one of them RPBE), the mean absolute error was 0.41 eV (46% of the mean size) in rev-vdW-DF2, 0.50 (55%) in r²SCAN+rVV10, 0.35 (39%) in optB88-vdW and 0.16 (18%) in RPBE. On average rev-vdW-DF2 put the 7 from the gas 0.56 eV (77%) too low, the 5 splittings on the surface 0.29 eV (31%) too low and the 3 recombinations 0.28 eV (22%) too high. In rev-vdW-DF2, 29 differences between them of over 0.2 eV (0.87 on average) were 58% off, and 86% had the right sign. So rev-vdW-DF2 missed our pass mark (0.2 eV and 25%, with differences under 50% off and 85% right in sign). RPBE met it. Trends between faces are barely tested. No measured case had a halogen, a precursor or a large ligand, or was on Mo or a silicide.", "In all 26 whole reactions that were checked against tabulated enthalpies (of metal halides, carbonyls and RuO₄), all four methods put the way from the gaseous precursor to the film too far uphill, by a mean 1.6 to 1.9 eV a molecule (47% to 57% of the mean size). Their spread doesn't show this error, and how it's shared among the steps is unknown.", "A random 162 steps were searched again on PET-MAD alone, about three times as hard and from another seed. In rev-vdW-DF2 its top was over 0.1 eV lower (about 14% of a typical barrier) in 24, and that much higher in 11. Only 10 of the lower ones were converged saddles that lead to the products, and those were at most 0.5 eV lower.", "As a test of the program alone, VASP made r²SCAN+rVV10 single points on the same structures for 1099 steps of smaller fragments without spin. Its barriers differed from our DFT code's by a mean 0.004 eV (0.6% of their mean size), and by at most 0.03."], "outcome": "In DFT a rough band between a minimum of the reactants and one of the products showed no saddle above both, so the top is the highest minimum on it.", "top_above_the_reactants_eV": {"rev-vdW-DF2": 0.08, "r²SCAN+rVV10": 0.09, "optB88-vdW": 0.09, "RPBE": 0.1, "range": "0.02 eV, of values near zero (0.01 eV without RPBE)"}, "reaction_energy_eV": {"rev-vdW-DF2": 0.23, "r²SCAN+rVV10": 0.29, "optB88-vdW": 0.23, "RPBE": 0.13, "range": "0.16 eV, 73% of their mean size (0.06 eV without RPBE)", "signs": "agree"}, "rates": {"about": "By transition-state theory, at kT/h over the highest in free energy of the top and the two sides, with no tunnelling, diffusion or count of equivalent paths. Where two fragments meet, a constant is per site, and is to be multiplied by both coverages. The adsorbate's atoms vibrate harmonically on a rigid slab, with imaginary modes and those under 50 cm⁻¹ raised to that, which understates the entropy of what is loosely bound.", "°C": [200, 300, 400], "forward": {"rev-vdW-DF2_zero_point_change_to_the_top_eV": 0.0, "rev-vdW-DF2_prefactor_over_the_top_at_300_°C_per_s": "8.0e+12", "log10_rate_constant_per_s": {"rev-vdW-DF2": [10.8, 11.3, 11.6], "r²SCAN+rVV10": [10.1, 10.7, 11.2], "optB88-vdW": [10.7, 11.2, 11.6], "RPBE": [11.7, 12.0, 12.2], "range": [1.6, 1.3, 1.0], "range_without_RPBE": [0.7, 0.6, 0.4]}}, "backward": {"rev-vdW-DF2_zero_point_change_to_the_top_eV": 0.01, "rev-vdW-DF2_prefactor_over_the_top_at_300_°C_per_s": "5.9e+12", "log10_rate_constant_per_s": {"rev-vdW-DF2": [13.0, 13.1, 13.1], "r²SCAN+rVV10": [13.0, 13.1, 13.1], "optB88-vdW": [13.0, 13.1, 13.1], "RPBE": [12.9, 12.9, 13.0], "range": [0.1, 0.2, 0.1], "range_without_RPBE": [0.0, 0.0, 0.0]}}}, "in_rev-vdW-DF2": {"apart": {"Al(C2H5)2*": "Al to 4 Al and 1 Ta", "Al(C2H5)*": "Al to 3 Al and 1 Ta", "C2H5*": "C to 1 Al"}, "along_the_path": {"before": {"eV_against_the_top_on_the_structures_mesh": -0.03, "parting_Al1–C9_Å": 2.26, "bonded": "Al to 3 Al and 1 Ta; C to 1 Al"}, "top": {"eV_against_the_top_on_the_structures_mesh": 0.0, "parting_Al1–C9_Å": 3.02, "bonded": "Al to 4 Al and 1 Ta; C to 1 Al"}, "after": {"eV_against_the_top_on_the_structures_mesh": 0.0, "parting_Al1–C9_Å": 3.02, "bonded": "Al to 4 Al and 1 Ta; C to 1 Al"}}, "at_the_top": {"bonds_to_the_slab_Å": {"Al1–Ta(s)": [2.6], "Al1–Al(s)": [2.75, 2.85, 2.97, 3.13], "C9–Al(s)": [2.05]}, "own_bonds_Å": {"Al1–C2": 1.98, "C2–C5": 1.54, "C9–C12": 1.53}, "bader_charge_e": -0.49, "bader_charges_e": {"Al1": 0.95, "C2": -0.67, "C5": 0.03, "C9": -0.64, "C12": 0.03}, "work_function_eV": {"clean": 4.01, "with_it": 3.89}, "d_band_centre_of_the_bonded_atoms_when_clean_eV": 0.47, "largest_move_of_a_slab_atom_Å": 0.31, "wavenumbers_cm-1": "41 43 57 68 75 100 119 175 184 207 222 248 287 413 567 584 611 873 901 923 932 975 976 1150 1163 1197 1209 1355 1364 1385 1398 1428 1442 1442 1453 2885 2895 2914 2918 2920 2947 2960 2964 2978 2984", "structure_Å": "Al1 0.00 0.00 1.33; C2 0.52 0.34 3.20; H3 1.61 0.55 3.19; H4 0.40 -0.59 3.78; C5 -0.23 1.51 3.86; H6 -0.08 2.45 3.31; H7 -1.32 1.33 3.89; H8 0.10 1.67 4.89; C9 -1.78 -2.22 2.35; H10 -1.72 -1.24 2.87; H11 -2.81 -2.56 2.56; C12 -0.78 -3.21 2.96; H13 -0.92 -3.33 4.05; H14 0.26 -2.90 2.79; H15 -0.89 -4.21 2.50; Ta(s) -0.35 0.07 -1.25; Al(s) 1.06 -2.14 -0.04; Al(s) -1.74 2.24 0.00; Al(s) -1.77 -2.16 0.30; Al(s) 1.03 2.28 -0.04"}}, "notes": ["In rev-vdW-DF2, r²SCAN+rVV10, optB88-vdW the top lies below the reactants or the products, so the barrier is only the rise to the higher of those."], "run_times": ["a search for a fragment's poses with the learned potential PET-MAD (99 atoms): 980 s on 16 vCPUs (AMD EPYC).", "a search for a step's saddles with the learned potential PET-MAD (99 atoms): 1,506 s on 16 vCPUs (Intel Xeon).", "rev-vdW-DF2 search for a saddle and its ends in our DFT code, with the learned potential PET-MAD choosing the steps, 2 runs (99 atoms): 192 to 576 s each on 16 vCPUs (AMD EPYC).", "rev-vdW-DF2 relaxation of a slab in our DFT code (84 atoms): 35 s on 16 vCPUs (AMD EPYC).", "rev-vdW-DF2 single point on a slab in our DFT code, with a search for lower electronic states, 3 runs (84 to 99 atoms): 18 to 263 s each on 16 vCPUs (AMD EPYC).", "r²SCAN+rVV10 single point on a slab in our DFT code, with a search for lower electronic states, 2 runs (84 to 99 atoms): 126 to 130 s each on 16 vCPUs (AMD EPYC).", "optB88-vdW single point on a slab in our DFT code, with a search for lower electronic states, 2 runs (84 to 99 atoms): 29 to 47 s each on 16 vCPUs (AMD EPYC).", "RPBE single point on a slab in our DFT code, with a search for lower electronic states, 2 runs (84 to 99 atoms): 28 to 46 s each on 16 vCPUs (AMD EPYC).", "searches for saddles and their ends with a learned potential, and not DFT (99 atoms): 23 s on one shared H100.", "rev-vdW-DF2 force constants of an adsorbate by finite differences in our DFT code, 3 runs (99 atoms): 444 to 798 s each on 16 vCPUs (AMD EPYC)."]}